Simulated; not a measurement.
{"formula": "GeSi3O8", "space_group": "P3_221", "property": "orbital make-up of the electronic states", "method": {"name": "r²SCAN, with Löwdin's projections of the states", "program": "our DFT code", "known_error": "In our tests on 61 crystals, our DFT code and VASP agreed within 0.05 eV on a centre and 1 point on a share nine times in ten, but another choice of orbitals often changes a share by 10 to 60% of itself, and typically moves a centre by 0.1 eV, or by 0.3 for an early metal's d and 0.7 for a metal's p."}, "notes": ["Our DFT code projects the states on free atoms' orbitals, made orthogonal by Löwdin's method, and our own script averages over energy, so counts and shares are approximate.", "A shell's centre is the mean energy of the middle 80% of its filled states, over all its element's atoms, and its marks are the means around their 10% and 90% points. Its count includes its share of the bonds, so a formally empty shell has one too.", "What a shell has below the lowest energy that is counted, as in the 2s bands of N, O and F, is left out, so its count can be short.", "Energies are from the valence-band top, and states are counted down to −12 eV, or −17 for Ge 4s. A shell may have gaps between its marks, so its centre is a mean and needn't be a level. Weight in a distant band can pull a mark far out, and the centre too.", "The shares of the highest filled and the lowest empty state are means over any states that are degenerate with them. Those within 0.3 eV can differ, since a flatter band nearby can outweigh that state.", "The remaining notes are on the crystal's structure and ground state.", "The gap in r²SCAN is typically 20 to 30% too narrow, by our tests."], "caution": "Some of these results are doubtful; see the notes after them.", "values": {"filled_shells": {"Ge 4s": {"electrons_per_atom": 0.5, "centre_eV": -7.95, "lower_mark_eV": -8.8, "upper_mark_eV": -5.6}, "Ge 4p": {"electrons_per_atom": 1.0, "centre_eV": -4.39, "lower_mark_eV": -6.1, "upper_mark_eV": -1.8}, "Si 3p": {"electrons_per_atom": 0.9, "centre_eV": -4.33, "lower_mark_eV": -6.6, "upper_mark_eV": -1.7}, "O 2p": {"electrons_per_atom": 5.2, "centre_eV": -2.46, "lower_mark_eV": -6.4, "upper_mark_eV": -0.4}}, "shares_within_0.3_eV_of_the_valence_band_top_percent": {"O 2p": 98, "the rest": 1}, "shares_within_0.3_eV_of_the_conduction_band_bottom_percent": {"Ge 4s": 30, "O 2p": 11, "Si 3p": 4, "Ge 4p": 1, "the rest": 55}, "shares_of_the_highest_filled_state_percent": {"O 2p": 99, "the rest": 1}, "shares_of_the_lowest_empty_state_percent": {"Ge 4s": 30, "O 2p": 9, "Si 3p": 1, "the rest": 60}}, "structure": {"cell": {"a": 9.877, "c": 5.465}, "sites": [["Ge", "3a", 0.2359, 0, "2/3"], ["Si", "3a", 0.7296, 0, "2/3"], ["Si", "6c", 0.232, 0.5026, 0.6811], ["O", "6c", 0.0582, 0.8527, 0.5585], ["O", "6c", 0.0658, 0.3701, 0.5717], ["O", "6c", 0.1408, 0.7072, 0.2306], ["O", "6c", 0.2095, 0.6407, 0.7957]], "relaxed_in": "r²SCAN", "starting_structure": "an ordered model of a disordered alloy, made by putting other elements into a structure from the Materials Project or the Crystallography Open Database and relaxing it with the learned potential PET-OMat"}, "ground_state": {"method": "r²SCAN", "program": "our DFT code", "energy_above_hull_meV_per_atom": 22, "magnetic_order": "none"}, "notes_on_the_results": {"notes": ["The rest of the states lies in shells that aren't named, such as most elements' outer s, or in no orbital, as between the atoms. At the conduction-band bottom it is so large that the named shells are a poor description."]}, "run_times": {"this_property": ["Our DFT code, r²SCAN single point with density of states (36 atoms, 45 k-points, 490-point k-mesh for the density of states): 49 s on 16 vCPUs (AMD EPYC)."]}}